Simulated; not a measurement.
{"formula": "Ba2Cu(BO3)2", "space_group": "C2/m", "property": "effective masses", "method": {"name": "r²SCAN without spin–orbit coupling or phonons, as the bare bands' conductivity masses, averaged over each edge's carriers at 300 K", "program": "The DFT code and BoltzTraP2 26.3.1"}, "notes": ["A carrier's mass is the harmonic mean over directions.", "The distance to the next band is the least at one k-point, among the states within 0.1 eV of the edge.", "The moments are held in their order, which a real crystal may have lost at 300 K. Another order, even of nearly the same energy, can halve or double a heavy mass.", "Values are capped at 50 mₑ. A heavier mass is only rough, and the interpolation's noise can make it far too light.", "The remaining notes are on the crystal's structure and ground state.", "r²SCAN can choose the wrong magnetic order, or give one to a crystal that really has none."], "caution": "Some of these results are doubtful; see the notes after them.", "values": {"electron_mass_mₑ": 4.5, "electron_masses_by_direction_mₑ": {"along b": 1.5, "at 6° from c": "over 50", "at 6° from the normal to the bc plane": "over 50"}, "electron_density_of_states_mass_mₑ": 15, "effective_density_of_conduction_states_at_300_K_per_cm3": 1.5e+21, "distance_to_the_next_conduction_band_of_its_spin_eV": 2.55, "hole_mass_mₑ": 8.0, "hole_masses_by_direction_mₑ": {"along b": 2.8, "at 14° from c": "over 50", "at 14° from the normal to the bc plane": "over 50"}, "hole_density_of_states_mass_mₑ": 17, "effective_density_of_valence_states_at_300_K_per_cm3": 1.8e+21, "distance_to_the_next_valence_band_of_its_spin_eV": 0.19}, "structure": {"cell": {"a": 10.697, "b": 5.044, "c": 6.171, "beta": 115.6}, "sites": [["Ba", "4i", 0.1944, 0, 0.6961], ["Cu", "2a", 0, 0, 0], ["B", "4i", 0.4817, 0, 0.2233], ["O", "4i", 0.3448, 0, 0.1709], ["O", "8j", 0.0562, 0.2644, 0.255]], "relaxed_in": "r²SCAN", "starting_structure": "a calculated one from the Open Quantum Materials Database"}, "ground_state": {"method": "r²SCAN", "program": "dft", "energy_above_hull_meV_per_atom": 6, "magnetic_order": "antiferromagnetic"}, "notes_on_the_results": {"notes": ["Electrons: 1.50 mₑ along b, 260 at 6° from c and 1100 at 6° from the normal to the bc plane, with a harmonic mean of 4.46. Their density-of-states mass, with all bands and valleys, is 15.0 mₑ. At the edge's own wavevector, the next band of its spin lies 3.12 eV higher. Among the states within 0.1 eV of the edge, that vertical distance falls to about 2.55 eV.", "Holes: 2.84 mₑ along b, 62 at 14° from c and 170 at 14° from the normal to the bc plane, with a harmonic mean of 8.01. Their density-of-states mass, with all bands and valleys, is 17.2 mₑ. At the edge's own wavevector, the next band of its spin lies 0.51 eV lower. Among the states within 0.1 eV of the edge, that vertical distance falls to about 0.19 eV.", "HSE06 puts a band edge in another valley, so the masses may differ from these.", "The gap of these bands, 1.79 eV, is well under HSE06's, 3.87, but HSE06 can overstate the gaps of such compounds, so either may be the nearer.", "The magnetic cell is twice as large as the crystal's primitive cell. That folds the bands, so the next band can be the same one, brought from another wavevector.", "The remaining notes are on the crystal's structure and ground state.", "The crystal lies 6 meV per atom above another structure of this formula, one from the Materials Project in space group Pnma.", "Without a U, the gap in r²SCAN of a compound with moments on an open d shell can be several times too narrow."], "on_the_method": {"known_error": "We have no test on magnets or on bands as narrow as its electrons' and holes', whose masses depend strongly on the functional, and whose real carriers often hop as small polarons."}}, "run_times": {"this_property": ["r²SCAN single point with band energies, 6 runs (22 atoms, 140 k-points, spin-polarised): from 28 s (bands at 2 k-points) to 53 s (bands at 320 k-points) on 16 vCPUs (AMD EPYC), summing to 4.3 min.", "BoltzTraP2, band interpolation and Boltzmann transport (22 atoms, 6 bands, 622 irreducible k-points): 7 s on 4 vCPUs (AMD EPYC).", "Together these used 70 vCPU-minutes."]}}